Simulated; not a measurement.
{"formula": "CeSe2Br2", "space_group": "C2/m", "property": "band gap", "method": {"name": "HSE06, without phonons or spin–orbit coupling, but for the values that name the coupling", "program": "dft", "known_error": "In our three tests on gaps that end in an empty f level, HSE06 without spin–orbit coupling lay 0 to 1.1 eV above the measured optical gap."}, "notes": ["HSE06's band edges were sought on its k-mesh, at points where the ground state's bands lie at or near their edges, and where its own levels pointed to a narrower gap. So a place that symmetry doesn't fix is usually taken from those bands, and is only rough.", "Coordinates of k are in the reciprocal axes of the conventional cell.", "The remaining notes are on the crystal's structure and ground state.", "r²SCAN leaves the 4f electron of trivalent Ce at the Fermi level, which can make an insulator a metal. A partly filled 4f shell has several states in r²SCAN, and a calculation can end in one that is up to 0.1 eV per atom above the lowest."], "caution": "The crystal's structure or ground state is in some doubt; see the notes after the results.", "structure": {"cell": {"a": 7.098, "b": 13.341, "c": 7.102, "beta": 112.45}, "sites": [["Ce", "4g", 0, 0.148, 0], ["Se", "4i", 0.1406, 0, 0.333], ["Se", "4i", 0.3317, 0, 0.1321], ["Br", "8j", 0.2716, 0.2973, 0.253]], "relaxed_in": "r²SCAN+rVV10", "starting_structure": "a calculated one from the Alexandria database"}, "values": {"band_gap_eV": 1.43, "gap_type": "indirect", "valence_top_at": "near k = (0.31, 0.17, −0.29)", "conduction_bottom_at": "zone-boundary point k = (0, 1, 0.5)", "least_direct_gap_eV": 1.48, "least_direct_gap_at": "zone-boundary point k = (0.5, 0.5, −0.5)", "band_gap_with_spin_orbit_eV": 1.35}, "ground_state": {"method": "r²SCAN+rVV10", "program": "dft", "energy_above_hull_meV_per_atom": 66, "band_gap_eV": 0.6, "magnetic_order": "none"}, "notes_on_the_results": {"notes": ["The gap with spin–orbit coupling is HSE06's, less the 0.08 eV that the coupling takes from the gap in r²SCAN on this structure.", "The remaining notes are on the crystal's structure and ground state.", "The crystal's relaxation moved far from the starting structure.", "Its Ce comes out tetravalent, with no moment, which is doubtful in a compound without N, O, F or Cl: in our tests Ce was trivalent in all 30 such compounds that had a gap and a measured structure, though most of their formulas ask for that. So the real crystal, if it exists, may have moments on Ce, and then a narrower gap or none, whatever the method's usual error."]}, "run_times": {"this_property": ["HSE06 single point with band energies (10 atoms, 60 k-points, bands at 7 k-points): 3.8 min on 16 vCPUs (AMD EPYC).", "r²SCAN single point, 2 runs (10 atoms): 11 s (36 k-points) and 38 s (135 k-points) on 4 vCPUs (Intel Xeon).", "r²SCAN single point with band energies (10 atoms, 80 k-points, bands at 131 k-points): 17 s on 16 vCPUs (AMD EPYC).", "r²SCAN single point with band energies (10 atoms, 80 k-points, bands at 40 k-points): 50 s on 4 vCPUs (Intel Xeon).", "r²SCAN+SOC single point with band energies (10 atoms, 48 k-points, with a search for the band edges over many further k-points): 15 s on 16 vCPUs (AMD EPYC).", "Together these used 76 vCPU-minutes.", "Of these, the runs added for a study of the band edges with spin–orbit coupling (methods run: r²SCAN, r²SCAN+SOC) used 15 vCPU-minutes.", "A calculation may also rest on runs that weren't added for it."]}}